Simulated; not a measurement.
{"formula": "Ag2CuVTe4", "space_group": "P-42m", "property": "spin–orbit splittings at the band edges", "method": {"name": "r²SCAN with spin–orbit coupling", "program": "dft", "known_error": "In our tests on 11 semiconductors with no atom heavier than tellurium, r²SCAN's split-off energies were typically 5% under the measured ones (in Carrier and Wei, arXiv:cond-mat/0403409), while its gaps are usually too narrow, and its spin splittings have had only one test against measurement (Sakano et al., arXiv:1205.3005)."}, "notes": ["The bands, and so the gap, were made self-consistent with spin–orbit coupling, with no atom moved.", "Coordinates of k are in the reciprocal axes of the conventional cell.", "The remaining notes are on the crystal's structure and ground state.", "r²SCAN+rVV10 puts Cu's and Ag's filled d levels too high, so such a compound's gap is typically 0.6 to 1.1 eV too narrow, and can close."], "caution": "Some of these results are doubtful; see the notes after them.", "structure": {"cell": {"a": 6.275, "c": 5.911}, "sites": [["Ag", "2e", 0.5, 0, 0], ["Cu", "1b", 0.5, 0.5, 0.5], ["V", "1d", 0.5, 0.5, 0], ["Te", "4n", 0.2643, 0.2643, 0.2625]], "relaxed_in": "r²SCAN+rVV10", "starting_structure": "a calculated one, made by putting other elements into a structure from the Materials Project or the Crystallography Open Database and relaxing it with the learned potential PET-OMat"}, "values": {"r²SCAN_gap_without_the_coupling_eV": 0.62, "r²SCAN_gap_with_the_coupling_eV": 0.57, "valence_top_at": "near k = (0.5, 0.49, 0.5)", "conduction_bottom_at": "X", "valence_split_off_energy_eV": 0.28, "valence_spin_splitting_meV": 3, "valence_spin_splitting_coefficient_α_eV_Å": 0.17, "conduction_spin_splitting_meV": 0, "conduction_spin_splitting_coefficient_α_eV_Å": 0.06}, "ground_state": {"method": "r²SCAN+rVV10", "program": "dft", "energy_above_hull_meV_per_atom": 63, "magnetic_order": "none"}, "notes_on_the_results": {"notes": ["r²SCAN's gap with the coupling, 0.57 eV, is well under HSE06's with spin–orbit coupling, 1.03, which can make the spin splittings many times too large.", "Without the coupling, the valence edge at A has three levels within 134 meV. With it, the second pair of levels there lies 97 meV lower than the first, and the third 347 meV lower. That fits one threefold level which the crystal field has split, with a split-off energy of 281 meV, though the levels' orbitals weren't examined.", "Without the coupling, the conduction edge isn't a threefold level that lies clear of the other bands, so it gets no split-off energy.", "Spins at the valence edge: the band's two branches lie 3.5 meV apart. The edge lies 0.010 Å⁻¹ from A, where time reversal makes them meet, and under 1 meV higher than the band there. Near A they part by 2αk, with a linear coefficient α of 0.17 eV Å across [0 0 1] and next to nothing along it. The spins turn the opposite way to k as k goes round the point, in Dresselhaus's pattern. Their component along any one axis makes up at most 50% of their squared length, with each direction of k weighted by its splitting squared. Rashba's pattern makes up 0% of the spins' squared length, with the same weights.", "Spins at the conduction edge: the band's two branches lie within 1 meV of each other. Near X they part by 2αk, with a linear coefficient α of 0.06 eV Å along [0 0 1], under 0.05 along [0 1 0], and next to nothing at right angles to both. The spins point towards the point or away from it, in a radial pattern, one way where k lies along [1 0 0] and the other way where it lies across that. Their component along any one axis makes up at most 69% of their squared length, with each direction of k weighted by its splitting squared. Rashba's pattern makes up 0% of the spins' squared length, with the same weights.", "The remaining notes are on the crystal's structure and ground state.", "The crystal's relaxation began in space group Cmm2 with 8 atoms in the primitive cell, and ended within 0.03 Å of the higher symmetry of space group P-42m."]}, "run_times": {"this_property": ["r²SCAN single point, 2 runs (8 atoms): 11 s (36 k-points) and 19 s (180 k-points) on 4 vCPUs (AMD EPYC).", "r²SCAN single point with band energies (8 atoms, 96 k-points, bands at 110 k-points): 19 s on 16 vCPUs (AMD EPYC).", "r²SCAN single point with band energies, 2 runs (8 atoms, 96 k-points): 13 s (bands at 12 k-points) and 27 s (bands at 44 k-points) on 4 vCPUs (AMD EPYC).", "r²SCAN+SOC single point with band energies (8 atoms, 72 k-points, with a search for the band edges over many further k-points): 49 s on 16 vCPUs (AMD EPYC).", "Together these used 23 vCPU-minutes."]}}